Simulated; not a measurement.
{"formula": "Hf2CoIr", "space_group": "P4/mmm", "property": "magnetic moments under pressure", "method": {"name": "r²SCAN, from cells of slightly less and more volume with the shape and atoms relaxed, at 0 K", "program": "dft", "known_error": "In our tests of r²SCAN on three strongly magnetic metals, the net moment's fall with pressure was within 12% of the measured one in two of them, but three times too small in YFe₂, and in 29 crystals whose d ln m/d ln V was 1 or more, another meta-GGA found no magnetic order in half, and typically differed by a factor of two in the rest."}, "notes": ["The values leave out spin–orbit coupling.", "The remaining notes are on the crystal's structure and ground state.", "r²SCAN puts the magnetic metals Cr, Fe and Co too low in energy beside many of their compounds, so one that has been made can seem unstable, most of all where that element is among its competing phases.", "r²SCAN can give a metal moments that are too large, or that the real one lacks, and can choose the wrong order."], "caution": "Some of these results are doubtful; see the notes after them.", "values": {"log_moment_slope_with_log_volume": 1.16, "hydrostatic_bulk_modulus_GPa": 183}, "structure": {"cell": {"a": 3.197, "c": 6.536}, "sites": [["Hf", "2g", 0, 0, 0.2417], ["Co", "1c", 0.5, 0.5, 0], ["Ir", "1d", 0.5, 0.5, 0.5]], "relaxed_in": "r²SCAN", "starting_structure": "a calculated one from the Alexandria database"}, "ground_state": {"method": "r²SCAN", "program": "dft", "energy_above_hull_meV_per_atom": 29, "magnetic_order": "ferrimagnetic"}, "notes_on_the_results": {"notes": ["With 2% less and more volume (steps of 0.02 in ln V), and the shape and atoms relaxed, in the same magnetic order, the pressure changes by +3.79 and −3.52 GPa, which is a bulk modulus of 183 GPa. Each 1% of volume changes a by 0.35% and c by 0.29%.", "The integral of the spin density's size, which is 0.56 μB per atom, changes by −2.55% when squeezed and by +2.09% when stretched, so d ln m/d ln V is 1.16. The net moment changes by −0.010 and +0.004 μB per formula unit.", "Its elastic constants didn't settle whether the structure is mechanically stable, and these results are for it with its symmetry kept.", "The remaining notes are on the crystal's structure and ground state.", "The crystal lies 29 meV per atom above another structure of this formula, one from the Materials Project in space group Fm-3m.", "Against the structure on which the magnetic orders were first compared, the lowest one's relaxation strains the crystal by up to 1.9%."]}, "run_times": {"this_property": ["r²SCAN relaxation in a fixed cell, 5 runs (8 atoms, 676 k-points, spin-polarised): from 36 s (2 steps) to 77 s (3 steps) on 16 vCPUs (Intel Xeon), summing to 4.7 min."]}}